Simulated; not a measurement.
{"formula": "Ag8SiS6", "space_group": "Pna2_1", "property": "relaxed structure and ground state", "method": {"name": "BEEF-vdW", "program": "VASP 6.6.1", "in_general": "The crystal is relaxed with density functional theory in VASP, a plane-wave PAW code, using BEEF-vdW, a nonlocal van der Waals functional that was trained on molecules, solids and surfaces, with spin. DFT starts from a learned potential's guess (PET-MAD or PET-OMat) where that lies near the starting structure, and from the starting structure too where the guess goes far. A few collinear magnetic orders are tried wherever a moment survives, and the relaxation keeps the starting symmetry unless such an order lowers it. All this is at 0 K, for perfectly ordered crystals, without zero-point energy, spin–orbit coupling or a Hubbard U. VASP gives the energies, forces and stresses, and our own optimiser moves the atoms and the cell, with the stress corrected for the finite cutoff."}, "values": {"volume_Å3_per_atom": 21.24, "density_g_per_cm3": 5.65, "formation_energy_eV_per_atom": -0.221, "band_gap_eV": 0.81, "least_direct_gap_eV": 0.81, "magnetic_order": "none"}, "structure": {"cell": {"a": 15.39, "b": 7.668, "c": 10.796}, "sites": [["Ag", "4a", 0.0135, 0.0158, 0], ["Ag", "4a", 0.0628, 0.2395, 0.2225], ["Ag", "4a", 0.0681, 0.5686, 0.9074], ["Ag", "4a", 0.0911, 0.6265, 0.5689], ["Ag", "4a", 0.1301, 0.2647, 0.753], ["Ag", "4a", 0.2257, 1.0048, 0.9711], ["Ag", "4a", 0.2356, 0.8858, 0.5816], ["Ag", "4a", 0.2401, 0.6245, 0.7901], ["Si", "4a", 0.1231, 0.7392, 0.2345], ["S", "4a", 0.0098, 0.7308, 0.1191], ["S", "4a", 0.1141, 0.8154, 0.7538], ["S", "4a", 0.1214, 0.5125, 0.3535], ["S", "4a", 0.121, 0.2664, -0.01], ["S", "4a", 0.1261, 0.9669, 0.3524], ["S", "4a", 0.2355, 0.7326, 0.1171]], "relaxed_in": "BEEF-vdW", "starting_structure": "a measured one from the Crystallography Open Database", "before_relaxation": {"space_group": "Pna2_1", "cell": {"a": 15.024, "b": 7.428, "c": 10.533}, "sites": [["Ag", "4a", 0.0158, 0.0078, 0], ["Ag", "4a", 0.0637, 0.2269, 0.2363], ["Ag", "4a", 0.0714, 0.5629, 0.9174], ["Ag", "4a", 0.0784, 0.5937, 0.5898], ["Ag", "4a", 0.1269, 0.2193, 0.7771], ["Ag", "4a", 0.2237, 0.9933, 0.9751], ["Ag", "4a", 0.2279, 0.8862, 0.5801], ["Ag", "4a", 0.2399, 0.6138, 0.7905], ["Si", "4a", 0.1235, 0.7294, 0.2498], ["S", "4a", 0.01, 0.7291, 0.1302], ["S", "4a", 0.114, 0.811, 0.7609], ["S", "4a", 0.1222, 0.4943, 0.3654], ["S", "4a", 0.1227, 0.2663, 0.0009], ["S", "4a", 0.1277, 0.9569, 0.3667], ["S", "4a", 0.2358, 0.7335, 0.1281]]}}, "measured": ["Measured at an unlisted temperature: a = 15.024 Å, b = 7.428 Å and c = 10.533 Å (Zeitschrift für Naturforschung B 32, 373, 1977; COD 7209375). The relaxed volume is 8.4% larger. In the measured cell, the relaxed fractional coordinates put the farthest atom 0.37 Å from its measured place. One Ag atom's 2 nearest Ag in the measured crystal lie at a mean of 3.09 Å, and in the relaxed one the same atoms lie at a mean of 3.35 Å. Either the calculation or the measurement may be at fault, since published coordinates are often much less sure than the cell."], "notes_on_the_results": {"notes": ["Relaxed Ag₈SiS₆: space group Pna2_1, 60 atoms in the primitive cell, 21.24 Å³ per atom, 5.65 g/cm³", "Neighbours: Ag1 has 3 S (2 at 2.54 and 1 at 2.68 Å) and 3 Ag (1 at 3.05, 1 at 3.27 and 1 at 3.28 Å). Ag2 has 4 S at 2.67 to 2.78 Å and 4 Ag at 3.05 to 3.24 Å [AgS₄ tetrahedron, angles 100 to 117°]. Ag3 has 4 S (2 at 2.61, 1 at 2.75 and 1 at 3.04 Å) and 4 Ag at 2.97 to 3.36 Å. Ag4 has 3 S (1 at 2.49, 1 at 2.53 and 1 at 3.20 Å, the nearest two 156° apart) and 6 Ag at 2.99 to 3.36 Å [2 more S at 3.47 to 3.55 Å]. Ag5 has 3 S (1 at 2.55, 1 at 2.56 and 1 at 2.59 Å) and 2 Ag at 3.02 and 3.26 Å [AgS₃ trigonal plane]. Ag6 and Ag7 have 4 S (3 at 2.58 to 2.72 and 1 at 3.06 to 3.25 Å) and 3 Ag at 2.99 to 3.28 Å [AgS₄, with angles of 90 to 142°]. Ag8 has 2 S at 2.46 and 2.48 Å (171° apart) and 5 Ag at 2.97 to 3.31 Å. Si has 4 S (1 at 2.14, 1 at 2.15 and 2 at 2.16 Å) [SiS₄ tetrahedron]. S1, S3 and S5 have 1 Si at 2.15 to 2.16 Å and 4 Ag (3 at 2.48 to 2.75 and 1 at 3.04 to 3.20 Å). S2 has 6 Ag (5 at 2.46 to 2.78 and 1 at 3.25 Å). S4 has 6 Ag at 2.54 to 2.67 Å. S6 has 1 Si at 2.14 Å and 3 Ag (1 at 2.55, 1 at 2.62 and 1 at 2.72 Å). The shortest Ag–Si distance is 3.68 Å.", "DFT ends in this structure both from the starting structure and from a learned potential's guess.", "Formation energy: −0.221 eV per atom, from fcc Ag (space group Fm-3m), Si (space group Fd-3m) and orthorhombic S₈ (space group Fddd).", "Magnetism: no moments survive from a start with parallel spins.", "Band gap (BEEF-vdW): 0.81 eV, direct, at Γ."]}, "run_times": {"this_calculation": ["The learned potential PET-MAD, first guess at the structure, which DFT may not use (60 atoms): 17 s on 4 vCPUs (Intel Xeon).", "VASP, BEEF-vdW single point, 5 runs (60 atoms): from 16 min (4 k-points, spin-polarised, light settings) to 49 min (16 k-points) on 32 vCPUs, summing to 2.5 h.", "The learned potential PET-OMat, finite-difference Hessian to precondition DFT's relaxation, 2 runs (60 atoms): 25 to 32 s each on 4 vCPUs (AMD EPYC).", "VASP, BEEF-vdW relaxation, 2 runs (60 atoms): 1.8 h (12 k-points, 5 steps) and 2.3 h (4 k-points, 11 steps) on 32 vCPUs.", "VASP, BEEF-vdW single point with band energies (60 atoms, 16 k-points, bands at 46 k-points): 91 min on 32 vCPUs (AMD EPYC).", "Together these used 262 vCPU-hours."]}}